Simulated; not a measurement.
{"formula": "CrPd9Cu2", "space_group": "P4/mmm", "property": "orbital make-up of the electronic states", "method": {"name": "r²SCAN, with Löwdin's projections of the states", "program": "our DFT code", "known_error": "In our tests on 61 crystals, our DFT code and VASP agreed within 0.05 eV on a centre and 1 point on a share nine times in ten, but another choice of orbitals often changes a share by 10 to 60% of itself, and typically moves a centre by 0.1 eV, or by 0.3 for an early metal's d and 0.7 for a metal's p."}, "notes": ["Our DFT code projects the states on free atoms' orbitals, made orthogonal by Löwdin's method, and our own script averages over energy, so counts and shares are approximate.", "A shell's centre is the mean energy of the middle 80% of its filled states, over all its element's atoms, and its marks are the means around their 10% and 90% points. Its count includes its share of the bonds, so a formally empty shell has one too.", "Energies are from the Fermi level, and states are counted down to −12 eV, or −17 for Cr 3d. A shell may have gaps between its marks, so its centre is a mean and needn't be a level. Weight in a distant band can pull a mark far out, and the centre too.", "Densities of states are of both spins, and are converged to about 5%, except beside narrow peaks and in dips. Those at the Fermi level are averaged over about 0.1 eV, so beside a steep edge they take in its tail.", "The rest of the states lies in shells that aren't named, such as most elements' outer s, or in no orbital, as between the atoms. Most metals' empty p shells aren't projected on, so their neighbours' counts and shares take in part of that weight.", "The remaining notes are on the crystal's structure and ground state.", "r²SCAN puts the magnetic metals Cr, Fe and Co too low in energy beside many of their compounds, so one that has been made can seem unstable, most of all where that element is among its competing phases.", "r²SCAN can give a metal moments that are too large, or that the real one lacks, and can choose the wrong order."], "values": {"filled_shells": {"Cr 3d": {"electrons_per_atom": 4.8, "centre_eV": -1.8, "lower_mark_eV": -4.4, "upper_mark_eV": -0.2}, "Pd 4d": {"electrons_per_atom": 9.3, "centre_eV": -2.71, "lower_mark_eV": -4.7, "upper_mark_eV": -0.6}, "Cu 3d": {"electrons_per_atom": 9.8, "centre_eV": -2.03, "lower_mark_eV": -3.7, "upper_mark_eV": -0.8}}, "states_at_the_fermi_level_per_eV_per_atom": 1.23, "mean_states_per_eV_per_atom_in_ranges_from_the_fermi_level": {"−1.5 to 0 eV": 1.72, "−0.3 to 0 eV": 1.38, "0 to 0.3 eV": 0.87, "0 to 1.5 eV": 0.42}, "shares_at_the_fermi_level_percent": {"Pd 4d": 80, "Cr 3d": 9, "Cu 3d": 3, "the rest": 8}, "states_at_the_fermi_level_per_eV_per_atom_of_its_element": {"Cr 3d": 1.37, "Pd 4d": 1.32, "Cu 3d": 0.2}}, "structure": {"cell": {"a": 3.86, "c": 11.546}, "sites": [["Cr", "1a", 0, 0, 0], ["Pd", "1c", 0.5, 0.5, 0], ["Pd", "2e", 0, 0.5, 0.5], ["Pd", "2h", 0.5, 0.5, 0.3345], ["Pd", "4i", 0, 0.5, 0.1688], ["Cu", "2g", 0, 0, 0.3357]], "relaxed_in": "r²SCAN", "starting_structure": "a calculated one from the Alexandria database"}, "ground_state": {"method": "r²SCAN", "program": "our DFT code", "energy_above_hull_meV_per_atom": 9, "magnetic_order": "antiferromagnetic"}, "notes_on_the_results": {"notes": ["Within 1.5 eV of the Fermi level the density of states, per eV and atom and averaged over about 0.1 eV, is highest (2.16) at −0.70 eV. Within 1.5 eV of the Fermi level it is lowest (0.23) at the upper end of that range."]}, "run_times": {"this_property": ["Our DFT code, r²SCAN single point with density of states (24 atoms, 7×7×7 k-mesh, 13×13×13 k-mesh for the density of states, spin-polarised): 2.4 min on 16 vCPUs (AMD EPYC)."]}}